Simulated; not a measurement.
{"formula": "BiNF3", "space_group": "C2/c", "property": "Bader charges", "method": {"name": "r²SCAN, with Bader's analysis of the density", "program": "our DFT code", "known_error": "In our tests on over 100 crystals, our DFT code's and VASP's mean charges of an element differed by 0.01 e in the median, and by about 0.3 e at most, in perchlorates, where our DFT code's match a calculation with all the electrons."}, "notes": ["Sites are numbered by element in the order of the structure's list, and are given only where an element's atoms differ by 0.05 e or more.", "A Bader charge is not an oxidation state: in a salt it's usually smaller, and in an alloy it also counts how the atoms share the space.", "Our own script averages the atoms' charges, and gives any maximum of the density on a bond between two like atoms of a non-metal or metalloid to those atoms.", "The values leave out spin–orbit coupling.", "The remaining notes are on the crystal's structure and ground state.", "Without spin–orbit coupling, the gap in r²SCAN of a compound of Pb, Bi or Po can be far wider than the real one, as it is in PbTe and Bi₂Te₃.", "With spin–orbit coupling a gap in r²SCAN is usually too narrow, so it needn't be nearer the real one than the gap without."], "caution": "The crystal's structure or ground state is in some doubt; see the notes after the results.", "values": {"mean_charges_e": {"Bi": 2.24, "N": 0.0, "F": -0.75}, "charges_of_unlike_sites_e": {"N1": 0.07, "N2": -0.07, "F1": -0.78, "F2": -0.75, "F3": -0.71}, "mean_basin_volumes_Å3": {"Bi": 19.0, "N": 17.9, "F": 15.3}}, "structure": {"cell": {"a": 12.128, "b": 11.045, "c": 5.247, "beta": 103.87}, "sites": [["Bi", "8f", 0.1541, 0.1196, 0.5312], ["N", "4e", 0, 0.5629, 0.25], ["N", "4e", 0, 0.6618, 0.25], ["F", "8f", 0.0755, 0.082, 0.0987], ["F", "8f", 0.182, 0.2842, 0.2948], ["F", "8f", 0.2591, -0.0016, 0.8882]], "relaxed_in": "r²SCAN", "starting_structure": "a calculated one from the Alexandria database"}, "ground_state": {"method": "r²SCAN", "program": "our DFT code", "energy_above_hull_meV_per_atom": 104, "magnetic_order": "none"}, "notes_on_the_results": {"notes": ["The basins leave out 3% of the cell, where the density is under 0.001 electrons per bohr³.", "The remaining notes are on the crystal's structure and ground state.", "The crystal's relaxation moved far from the starting structure."]}, "run_times": {"this_property": ["Our DFT code, r²SCAN single point with Bader charges (20 atoms, 120 k-points): 12 s on 16 vCPUs (AMD EPYC)."]}}